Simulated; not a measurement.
{"formula": "SrTcO3", "space_group": "Pnma", "property": "band gap", "method": {"name": "HSE06, without phonons or spin–orbit coupling", "program": "dft", "known_error": "In our one test on a magnet of a 4d or 5d metal HSE06's gap was about 2 eV wider than the measured one, and in 44 magnetic insulators of 3d metals it missed by 0.7 eV on average."}, "notes": ["HSE06's band edges were sought on its k-mesh, at points where the ground state's bands lie at or near their edges, and where its own levels pointed to a narrower gap. So a place that symmetry doesn't fix is usually taken from those bands, and is only rough.", "Excitations within a partly filled d shell can absorb light far below this gap.", "Coordinates of k are in the reciprocal axes of the conventional cell.", "The remaining notes are on the crystal's structure and ground state.", "r²SCAN can choose the wrong magnetic order, or give one to a crystal that really has none."], "values": {"band_gap_eV": 2.68, "gap_type": "indirect", "valence_top_at": "zone-boundary point k = (0.5, 0, 0.5)", "conduction_bottom_at": "near k = (0.25, 0, 0.26)", "least_direct_gap_eV": 2.71, "least_direct_gap_at": "near k = (0.25, 0, 0.26)"}, "structure": {"cell": {"a": 5.58, "b": 7.903, "c": 5.611}, "sites": [["Sr", "4c", 0.0148, 0.25, 0.4976], ["Tc", "4a", 0, 0, 0], ["O", "4c", 0.4962, 0.25, 0.5498], ["O", "8d", 0.2283, 0.5258, 0.7284]], "relaxed_in": "r²SCAN", "starting_structure": "a calculated one from the Materials Project"}, "ground_state": {"method": "r²SCAN", "program": "dft", "energy_above_hull_meV_per_atom": 0, "band_gap_eV": 1.42, "magnetic_order": "antiferromagnetic"}, "run_times": {"this_property": ["HSE06 single point with band energies (20 atoms, 36 k-points, bands at 7 k-points, spin-polarised): 70 s on 16 vCPUs (Intel Xeon)."]}}